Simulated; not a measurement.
{"series": "Core levels after a step on several surfaces: first Hf(MeCp)₂Me(OMe) binds at X–H and loses Me as CH₄; and in this step H₂O replaces the grafted group's OMe with OH, releasing MeOH", "what_changes": "the surface", "about": "These values are gathered from the members' own records, and the series may have further members that aren't given here. A pair of members is compared in the methods that have both. The methods disagree on it if two put it in opposite orders, each by more than any stated margin, and it's otherwise too close to tell if one is within that margin. Signs are counted likewise. A percentage is null where the mean size is within the margin. Agreement between methods doesn't show that they're right.", "quantities": [{"quantity": "Hf 4f7/2 binding energy from the clean face's vacuum level, in eV", "methods_and_checks": ["Plane-wave PAW DFT in VASP 6.6.1, as the difference of total energies with and without a core hole, corrected on a surface for the hole's periodic images. Each functional takes the same structure, which r²SCAN+rVV10 in our DFT code relaxed, mostly from a learned potential's proposal. Each element's binding energies are tied to one measured line, so the functionals' agreement on their size shows little, and it's their changes between members that test them. The runs have a frozen core, and on our test molecules r²SCAN's 2p shifts of Al, Si, P and S were on average 6 to 7% larger than all-electron PySCF's, by up to 0.6 eV, and some metals' were off by as large a share or more. A small shift whose initial- and final-state parts nearly cancel can be off by a larger one. A member with unlike atoms of an element gives the sort that its note names. Unless the quantity names an element, that atom can be of another element from one member to the next, as the one that binds comes first. Outside metals each face has its own zero, its vacuum level, so a change of binding energy between faces includes that of their potentials, and spectra wouldn't show it as it stands. Members can differ in their site and coverage, and their own records have the known errors."], "members": [{"member": "hydroxylated monoclinic HfO₂(-111), with 2.3 terminal OH and 2.3 bridging OH per nm²", "note": "4f7/2 of Hf in C12H15HfO, bonded to O and 10 C, and to O of the surface; its sort is unchecked against measurements", "r²SCAN": 21.3, "HSE06": 21.2, "PBEsol": 21.0}, {"member": "α-cristobalite SiO₂(101) with 4.9 single silanols per nm²", "note": "4f7/2 of Hf in C12H15HfO, bonded to O and 10 C, and to O of the surface; its sort is unchecked against measurements", "r²SCAN": 21.95, "HSE06": 21.84, "PBEsol": 21.67}], "agreement": {"margin": 0.1, "all methods": {"on_each_member's_sign": {"agree": 2, "disagree": 0}, "on_each_pair's_order": {"agree": 1, "disagree": 0}}, "HSE06 against r²SCAN": {"on_each_member's_sign": {"agree": 2, "disagree": 0}, "on_each_pair's_order": {"agree": 1, "disagree": 0}, "mean_difference": -0.105, "mean_absolute_difference_as_percent_of_the_mean_size": 0.5, "mean_absolute_difference_in_changes_between_members_as_percent_of_their_mean_size": 1.5}, "PBEsol against r²SCAN": {"on_each_member's_sign": {"agree": 2, "disagree": 0}, "on_each_pair's_order": {"agree": 1, "disagree": 0}, "mean_difference": -0.29, "mean_absolute_difference_as_percent_of_the_mean_size": 1.3, "mean_absolute_difference_in_changes_between_members_as_percent_of_their_mean_size": 3.1}}}, {"quantity": "O 1s binding energy from the clean face's vacuum level, in eV", "methods_and_checks": ["Plane-wave PAW DFT in VASP 6.6.1, as the difference of total energies with and without a core hole, corrected on a surface for the hole's periodic images. Each functional takes the same structure, which r²SCAN+rVV10 in our DFT code relaxed, mostly from a learned potential's proposal. Each element's binding energies are tied to one measured line, so the functionals' agreement on their size shows little, and it's their changes between members that test them. The runs have a frozen core, and on our test molecules r²SCAN's 2p shifts of Al, Si, P and S were on average 6 to 7% larger than all-electron PySCF's, by up to 0.6 eV, and some metals' were off by as large a share or more. A small shift whose initial- and final-state parts nearly cancel can be off by a larger one. A member with unlike atoms of an element gives the sort that its note names. Unless the quantity names an element, that atom can be of another element from one member to the next, as the one that binds comes first. Outside metals each face has its own zero, its vacuum level, so a change of binding energy between faces includes that of their potentials, and spectra wouldn't show it as it stands. Members can differ in their site and coverage, and their own records have the known errors."], "members": [{"member": "hydroxylated monoclinic HfO₂(-111), with 2.3 terminal OH and 2.3 bridging OH per nm²", "note": "1s of O in C12H15HfO, bonded to H and Hf, and to Hf of the surface; its sort is unchecked against measurements", "r²SCAN": 536.95, "HSE06": 536.93, "PBEsol": 536.94}, {"member": "α-cristobalite SiO₂(101) with 4.9 single silanols per nm²", "note": "1s of O in C12H15HfO, bonded to H and Hf; its sort is unchecked against measurements", "r²SCAN": 537.47, "HSE06": 537.41, "PBEsol": 537.53}], "agreement": {"margin": 0.1, "all methods": {"on_each_member's_sign": {"agree": 2, "disagree": 0}, "on_each_pair's_order": {"agree": 1, "disagree": 0}}, "HSE06 against r²SCAN": {"on_each_member's_sign": {"agree": 2, "disagree": 0}, "on_each_pair's_order": {"agree": 1, "disagree": 0}, "mean_difference": -0.04, "mean_absolute_difference_as_percent_of_the_mean_size": 0.0, "mean_absolute_difference_in_changes_between_members_as_percent_of_their_mean_size": 7.7}, "PBEsol against r²SCAN": {"on_each_member's_sign": {"agree": 2, "disagree": 0}, "on_each_pair's_order": {"agree": 1, "disagree": 0}, "mean_difference": 0.025, "mean_absolute_difference_as_percent_of_the_mean_size": 0.0, "mean_absolute_difference_in_changes_between_members_as_percent_of_their_mean_size": 13.5}}}, {"quantity": "C 1s binding energy from the clean face's vacuum level, in eV", "methods_and_checks": ["Plane-wave PAW DFT in VASP 6.6.1, as the difference of total energies with and without a core hole, corrected on a surface for the hole's periodic images. Each functional takes the same structure, which r²SCAN+rVV10 in our DFT code relaxed, mostly from a learned potential's proposal. Each element's binding energies are tied to one measured line, so the functionals' agreement on their size shows little, and it's their changes between members that test them. The runs have a frozen core, and on our test molecules r²SCAN's 2p shifts of Al, Si, P and S were on average 6 to 7% larger than all-electron PySCF's, by up to 0.6 eV, and some metals' were off by as large a share or more. A small shift whose initial- and final-state parts nearly cancel can be off by a larger one. A member with unlike atoms of an element gives the sort that its note names. Unless the quantity names an element, that atom can be of another element from one member to the next, as the one that binds comes first. Outside metals each face has its own zero, its vacuum level, so a change of binding energy between faces includes that of their potentials, and spectra wouldn't show it as it stands. Members can differ in their site and coverage, and their own records have the known errors."], "members": [{"member": "hydroxylated monoclinic HfO₂(-111), with 2.3 terminal OH and 2.3 bridging OH per nm²", "note": "1s of C in C12H15HfO, bonded to H, 2 C and Hf; its sort is unchecked against measurements", "r²SCAN": 289.71, "HSE06": 289.81, "PBEsol": 289.75}, {"member": "α-cristobalite SiO₂(101) with 4.9 single silanols per nm²", "note": "1s of C in C12H15HfO, bonded to H, 2 C and Hf; its sort is unchecked against measurements", "r²SCAN": 290.22, "HSE06": 290.31, "PBEsol": 290.28}], "agreement": {"margin": 0.1, "all methods": {"on_each_member's_sign": {"agree": 2, "disagree": 0}, "on_each_pair's_order": {"agree": 1, "disagree": 0}}, "HSE06 against r²SCAN": {"on_each_member's_sign": {"agree": 2, "disagree": 0}, "on_each_pair's_order": {"agree": 1, "disagree": 0}, "mean_difference": 0.095, "mean_absolute_difference_as_percent_of_the_mean_size": 0.0, "mean_absolute_difference_in_changes_between_members_as_percent_of_their_mean_size": 2.0}, "PBEsol against r²SCAN": {"on_each_member's_sign": {"agree": 2, "disagree": 0}, "on_each_pair's_order": {"agree": 1, "disagree": 0}, "mean_difference": 0.05, "mean_absolute_difference_as_percent_of_the_mean_size": 0.0, "mean_absolute_difference_in_changes_between_members_as_percent_of_their_mean_size": 3.9}}}, {"quantity": "shift from the substrate's own line, of a surface atom that the species has changed, in eV", "methods_and_checks": ["Plane-wave PAW DFT in VASP 6.6.1, as the difference of total energies with and without a core hole, corrected on a surface for the hole's periodic images. Each functional takes the same structure, which r²SCAN+rVV10 in our DFT code relaxed, mostly from a learned potential's proposal. Each element's binding energies are tied to one measured line, so the functionals' agreement on their size shows little, and it's their changes between members that test them. The runs have a frozen core, and on our test molecules r²SCAN's 2p shifts of Al, Si, P and S were on average 6 to 7% larger than all-electron PySCF's, by up to 0.6 eV, and some metals' were off by as large a share or more. A small shift whose initial- and final-state parts nearly cancel can be off by a larger one. A member with unlike atoms of an element gives the sort that its note names. Unless the quantity names an element, that atom can be of another element from one member to the next, as the one that binds comes first. Outside metals each face has its own zero, its vacuum level, so a change of binding energy between faces includes that of their potentials, and spectra wouldn't show it as it stands. Members can differ in their site and coverage, and their own records have the known errors."], "members": [{"member": "hydroxylated monoclinic HfO₂(-111), with 2.3 terminal OH and 2.3 bridging OH per nm²", "note": "4f7/2 of surface Hf bonded to 6 O, and to O of the species; its sort is unchecked against measurements", "r²SCAN": 0.15, "HSE06": 0.16, "PBEsol": 0.13}, {"member": "α-cristobalite SiO₂(101) with 4.9 single silanols per nm²", "note": "1s of surface O bonded to Si, and to Hf of the species; its sort is unchecked against measurements", "r²SCAN": -1.51, "HSE06": -1.53, "PBEsol": -1.39}], "agreement": {"margin": 0.1, "all methods": {"on_each_member's_sign": {"agree": 2, "disagree": 0}, "on_each_pair's_order": {"agree": 1, "disagree": 0}}, "HSE06 against r²SCAN": {"on_each_member's_sign": {"agree": 2, "disagree": 0}, "on_each_pair's_order": {"agree": 1, "disagree": 0}, "mean_difference": -0.005, "mean_absolute_difference_as_percent_of_the_mean_size": 1.8, "mean_absolute_difference_in_changes_between_members_as_percent_of_their_mean_size": 1.8}, "PBEsol against r²SCAN": {"on_each_member's_sign": {"agree": 2, "disagree": 0}, "on_each_pair's_order": {"agree": 1, "disagree": 0}, "mean_difference": 0.05, "mean_absolute_difference_as_percent_of_the_mean_size": 8.4, "mean_absolute_difference_in_changes_between_members_as_percent_of_their_mean_size": 8.4}}}]}